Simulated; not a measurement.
{"fragment": "CHCC", "formula": "C3H", "face": "Mo(111)", "about": "Part of a network of reactions for the thermal atomic layer deposition of Mo on itself. The slab was cut from the crystal at rev-vdW-DF2's lattice (a = 3.149 Å), and is 9.7 Å thick, with its lowest 50% of atoms held. In rev-vdW-DF2 its surface energy is 8% above that of the lowest face that was tried, (110). In rev-vdW-DF2's tests of this slab with Cl, CO and an adatom, a finer k-mesh than the energies' moved an energy of adsorption by up to 0.03 eV (1.5%), a wider cell (where the site was the same) by 0.010 eV (0.6%), and more held layers by 0.06 eV (3.7%), where the percentages are of those energies' mean size.", "method": "Plane-wave PAW DFT. rev-vdW-DF2 made the structures and vibrations, from starts that learned potentials proposed, and r²SCAN+rVV10, optB88-vdW and RPBE are single points on those structures. optB88-vdW is close kin to rev-vdW-DF2, so their agreement shows little, and RPBE has no dispersion, so it binds large fragments too weakly. A star marks what is adsorbed. Each fragment is alone in its cell on a clean face, where a film that grows is crowded and rough. Energies are electronic, with no zero-point energy unless they say so. The slab is Mo84, with its lowest 42 atoms held, in a cell of 1.20 nm² by 25 Å, with a dipole correction. Its k-mesh is 2×2 shifted for structures and 3×3 shifted for energies, which are extrapolated from a Gaussian smearing of 0.2 eV. Each energy had a search for lower electronic states. rev-vdW-DF2's also tested for a magnet, and the other methods have spin only where it found one. Free molecules and solids were relaxed in rev-vdW-DF2 too, in cells and meshes of their own, and each method has one cutoff for them and the slab. Atoms count as bonded within 1.22 times the sum of their covalent radii plus 0.1 Å, and hollows of different stacking aren't told apart. Wavenumbers are with the slab held still, so by the reduced mass the stretch of a bond to one of its atoms is too low, by up to about half where that atom is much the lighter.", "search": "The learned potential PET-MAD relaxed 112 starts, which were made by docking it at random sites. It then tried 64 changes to the lowest. Another learned potential relaxed 144 more starts. DFT relaxed 3 of the proposed structures.", "known_errors": ["Against 9 binding energies of H, O and small molecules on Ru, Rh and Ir, derived from measurements, the mean absolute error was 0.33 eV (29% of the mean size) in rev-vdW-DF2, 0.49 (43%) in r²SCAN+rVV10, 0.33 (29%) in optB88-vdW and 0.29 (25%) in RPBE. In rev-vdW-DF2, all of them were too strong. RPBE's error is mostly that of NH₃ and two alkanes, which it binds too weakly or not at all. In rev-vdW-DF2, 7 differences between them of over 0.2 eV (0.61 on average) were 25% off, and 100% had the right sign. So rev-vdW-DF2 missed our pass mark (0.2 eV and 25%, with differences under 50% off and 85% right in sign). Trends between faces are barely tested. No measured case had a halogen, a precursor or a large ligand, or was on Mo or a compound.", "A random 75 early fragments were searched again, about three times as hard and from another seed. In rev-vdW-DF2 that found a state over 0.1 eV lower (3% of a mean formation energy) in 6 of them, by at most 0.8 eV. The larger ones among them had had about 50 to 65 starts on PET-MAD, where later ones have 112."], "first_starts_that_became_something_else_on_PET-MAD": {"CCHC*": 1}, "formation_energy_eV": {"reaction": "3 CH4(g) → CHCC* + 5.5 H2(g)", "rev-vdW-DF2": 2.62, "r²SCAN+rVV10": 2.92, "optB88-vdW": 2.77, "RPBE": 3.66, "range": "1.04 eV, 35% of their mean size (0.30 eV without RPBE)", "signs": "agree"}, "in_rev-vdW-DF2": {"bonded": "C to 4 Mo (×2); C to 2 Mo", "bonds_to_the_slab_Å": {"C1–Mo(s)": [2.13, 2.21, 2.27, 2.31], "C2–Mo(s)": [2.28, 2.36, 2.43, 2.45], "C3–Mo(s)": [2.17, 2.25]}, "own_bonds_Å": {"C1–C2": 1.39, "C2–C3": 1.39, "C3–H4": 1.09}, "bader_charge_e": -1.74, "bader_charges_e": {"C1": -0.79, "C2": -0.56, "C3": -0.45, "H4": 0.07}, "work_function_eV": {"clean": 4.27, "with_it": 4.2}, "d_band_centre_of_the_bonded_atoms_when_clean_eV": -0.16, "largest_move_of_a_slab_atom_Å": 0.15, "wavenumbers_cm-1": "214 250 279 334 370 436 514 661 912 941 1445 3047", "poses_and_their_eV_above_it_on_the_structures_mesh": [["C to 4 Mo (×2); C to 2 Mo", 0.0], ["C to 2 Mo; C to 3 Mo; C to 4 Mo", 0.91]], "structure_Å": "C1 0.00 0.00 0.55; C2 1.11 -0.83 0.71; C3 1.99 -1.69 1.34; H4 1.93 -2.00 2.39; Mo(s) 0.99 -0.21 -1.48; Mo(s) -1.72 0.29 -0.67; Mo(s) -0.75 -2.12 0.04; Mo(s) 0.14 2.14 0.04; Mo(s) 1.84 -2.73 -0.65; Mo(s) 3.45 -0.71 0.06"}, "run_times": ["a search for a fragment's poses with the learned potential PET-MAD (88 atoms): 378 s on 16 vCPUs (AMD EPYC).", "relaxations with a learned potential, and not DFT (88 atoms): 18 s on one shared H100.", "rev-vdW-DF2 relaxation of a slab, 4 runs (84 to 88 atoms): 71 to 155 s each on 16 vCPUs (AMD EPYC, Intel Xeon).", "rev-vdW-DF2 single point on a slab, with a search for lower electronic states, 3 runs (84 to 88 atoms): 55 to 929 s each on 16 vCPUs (AMD EPYC, Intel Xeon).", "r²SCAN+rVV10 single point on a slab, with a search for lower electronic states, 2 runs (84 to 88 atoms): 183 to 215 s each on 16 vCPUs (AMD EPYC).", "optB88-vdW single point on a slab, with a search for lower electronic states, 2 runs (84 to 88 atoms): 81 to 115 s each on 16 vCPUs (AMD EPYC, Intel Xeon).", "RPBE single point on a slab, with a search for lower electronic states, 2 runs (84 to 88 atoms): 63 to 168 s each on 16 vCPUs (AMD EPYC, Intel Xeon).", "rev-vdW-DF2 force constants of an adsorbate by finite differences in the DFT code (88 atoms): 1,231 s on 16 vCPUs (Intel Xeon)."]}